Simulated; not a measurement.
{"formula": "Cr2Ir", "space_group": "Fd-3m", "property": "orbital make-up of the electronic states", "method": {"name": "r²SCAN, with Löwdin's projections of the states", "program": "our DFT code", "known_error": "In our tests on 61 crystals, our DFT code and VASP agreed within 0.05 eV on a centre and 1 point on a share nine times in ten, but another choice of orbitals often changes a share by 10 to 60% of itself, and typically moves a centre by 0.1 eV, or by 0.3 for an early metal's d and 0.7 for a metal's p."}, "notes": ["Our DFT code projects the states on free atoms' orbitals, made orthogonal by Löwdin's method, and our own script averages over energy, so counts and shares are approximate.", "A shell's centre is the mean energy of the middle 80% of its filled states, over all its element's atoms, and its marks are the means around their 10% and 90% points. Its count includes its share of the bonds, so a formally empty shell has one too.", "Energies are from the Fermi level, and states are counted down to −12 eV, or −17 for Cr 3d. A shell may have gaps between its marks, so its centre is a mean and needn't be a level. Weight in a distant band can pull a mark far out, and the centre too.", "Densities of states are of both spins, and are converged to about 5%, except beside narrow peaks and in dips. Those at the Fermi level are averaged over about 0.1 eV, so beside a steep edge they take in its tail.", "The rest of the states lies in shells that aren't named, such as most elements' outer s, or in no orbital, as between the atoms. Most metals' empty p shells aren't projected on, so their neighbours' counts and shares take in part of that weight.", "These states are calculated without spin–orbit coupling, which would split Ir 5d.", "The remaining notes are on the crystal's structure and ground state.", "r²SCAN puts the magnetic metals Cr, Fe and Co too low in energy beside many of their compounds, so one that has been made can seem unstable, most of all where that element is among its competing phases."], "structure": {"origin_choice": 2, "cell": {"a": 6.631}, "sites": [["Cr", "16c", 0, 0, 0], ["Ir", "8b", 0.375, 0.375, 0.375]], "relaxed_in": "r²SCAN", "starting_structure": "a calculated one from the Open Quantum Materials Database"}, "values": {"filled_shells": {"Cr 3d": {"electrons_per_atom": 5.2, "centre_eV": -2.68, "lower_mark_eV": -5.2, "upper_mark_eV": -0.7}, "Ir 5d": {"electrons_per_atom": 7.9, "centre_eV": -3.8, "lower_mark_eV": -5.9, "upper_mark_eV": -1.3}}, "states_at_the_fermi_level_per_eV_per_atom": 0.63, "mean_states_per_eV_per_atom_in_ranges_from_the_fermi_level": {"−1.5 to 0 eV": 0.86, "−0.3 to 0 eV": 0.62, "0 to 0.3 eV": 0.79, "0 to 1.5 eV": 1.42}, "shares_at_the_fermi_level_percent": {"Cr 3d": 70, "Ir 5d": 25, "the rest": 6}, "states_at_the_fermi_level_per_eV_per_atom_of_its_element": {"Cr 3d": 0.66, "Ir 5d": 0.47}}, "ground_state": {"method": "r²SCAN", "program": "our DFT code", "energy_above_hull_meV_per_atom": 212, "magnetic_order": "none"}, "notes_on_the_results": {"notes": ["Within 1.5 eV of the Fermi level the density of states, per eV and atom and averaged over about 0.1 eV, is highest (2.16) at +0.95 eV. Within 1.5 eV of the Fermi level it is lowest (0.48) at −0.95 eV."]}, "run_times": {"this_property": ["Our DFT code, r²SCAN single point with density of states (6 atoms, 9×9×9 k-mesh, 17×17×17 k-mesh for the density of states): 15 s on 4 vCPUs (AMD EPYC)."]}}